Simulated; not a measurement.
{"formula": "Ba2SbAs2", "space_group": "P4/mbm", "property": "Mössbauer parameters", "of": {"nucleus": "121Sb"}, "method": {"name": "r²SCAN+rVV10", "program": "dft", "known_error": "In our tests its isomer shifts missed 16 measured ones by 0.5 mm/s on average, and its quadrupole couplings missed 83 measured ones of various elements, three of them Sb's, by 10% in the median."}, "notes": ["The parameters are for atoms at rest. Velocities are for the γ ray of 37.13 keV. The coupling is eQVzz, for the ground level's tabulated quadrupole moment Q of −543 mb (Stone, IAEA, INDC(NDS)-0833, 2021).", "The isomer shift is against InSb, from the density at the nucleus by a straight line that is fitted to the measured shifts of 16 sites. In our tests that line put InSb itself at +0.47 mm/s, and not at zero. How well it ranks similar crystals hasn't been tested.", "Spin–orbit coupling is left out, which can move the gradients at and beside Sb. In our tests it moved some heavy elements' by next to nothing, and Bi's in Bi₂Se₃ by over half."], "values": {"sites": {"Sb": {"isomer_shift_mm_per_s": -1.99, "quadrupole_coupling_mm_per_s": 20.79, "Vzz_1e21_V_per_m2": -47.4, "asymmetry": 0, "Vzz_axis": "along c"}}}, "structure": {"cell": {"a": 8.007, "c": 4.793}, "sites": [["Ba", "4g", 0.1837, 0.6837, 0], ["Sb", "2b", 0, 0, 0.5], ["As", "4h", 0.3897, 0.8897, 0.5]], "relaxed_in": "r²SCAN+rVV10", "starting_structure": "a calculated one from the Alexandria database"}, "ground_state": {"method": "r²SCAN+rVV10", "program": "dft", "energy_above_hull_meV_per_atom": 87, "magnetic_order": "none"}, "notes_on_the_results": {"notes": ["By Löwdin's projections, Sb's valence shell holds 1.70 s and 3.33 p electrons, of which the p orbital along the axis of Vzz holds 1.43 electrons, and the two across it 0.95 each on average. These counts move charge from anions to cations, so they compare only between sites with like neighbours, and to about 0.03 electron. In our tests such counts followed large changes of a gradient, but not always those of about 10%. In a few test crystals an s electron was worth about −19 mm/s of shift, and a p electron +1."]}, "run_times": {"this_property": ["r²SCAN+rVV10 single point with electric field gradients, 2 runs (10 atoms): 11 s (576 k-points) and 21 s (1,200 k-points) on 16 vCPUs (AMD EPYC).", "r²SCAN+rVV10 single point (10 atoms, 300 k-points): 26 s on 4 vCPUs (AMD EPYC).", "Together these used 10 vCPU-minutes."]}}